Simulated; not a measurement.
{"formula": "ZnInF5·7H2O", "space_group": "P-1", "property": "orbital make-up of the electronic states", "method": {"name": "r²SCAN+rVV10, with Löwdin's projections of the states", "program": "our DFT code", "known_error": "In our tests on 61 crystals, our DFT code and VASP agreed within 0.05 eV on a centre and 1 point on a share nine times in ten, but another choice of orbitals often changes a share by 10 to 60% of itself, and typically moves a centre by 0.1 eV, or by 0.3 for an early metal's d and 0.7 for a metal's p."}, "notes": ["Our DFT code projects the states on free atoms' orbitals, made orthogonal by Löwdin's method, and our own script averages over energy, so counts and shares are approximate.", "A shell's centre is the mean energy of the middle 80% of its filled states, over all its element's atoms, and its marks are the means around their 10% and 90% points. Its count includes its share of the bonds, so a formally empty shell has one too.", "What a shell has below the lowest energy that is counted, as in the 2s bands of N, O and F, is left out, so its count can be short.", "In our tests against measurement (in arXiv:1505.05245 and arXiv:2007.11150), r²SCAN put the d states of Zn and Cd 1.6 to 3.2 eV too high.", "Energies are from the valence-band top, and states are counted down to −12 eV, or −17 for Zn 3d and In 5s. A shell may have gaps between its marks, so its centre is a mean and needn't be a level. Weight in a distant band can pull a mark far out, and the centre too.", "The shares of the highest filled and the lowest empty state are means over any states that are degenerate with them. Those within 0.3 eV can differ, since a flatter band nearby can outweigh that state.", "The rest of the states lies in shells that aren't named, such as most elements' outer s, or in no orbital, as between the atoms. Most metals' empty p shells aren't projected on, so their neighbours' counts and shares take in part of that weight.", "These states are calculated without spin–orbit coupling, which would split In 5p.", "The remaining notes are on the crystal's structure and ground state.", "In a crystal of molecules, the gap in r²SCAN+rVV10 was typically 35 to 45% narrower than by G₀W₀ in our tests."], "structure": {"cell": {"a": 6.581, "b": 8.89, "c": 8.896, "alpha": 102.99, "beta": 97.83, "gamma": 96.51}, "sites": [["Zn", "1a", 0, 0, 0], ["Zn", "1g", 0, 0.5, 0.5], ["In", "1e", 0.5, 0.5, 0], ["In", "1f", 0.5, 0, 0.5], ["O", "2i", 0.0498, 0.5098, 0.2762], ["O", "2i", 0.0445, 0.819, 0.1205], ["O", "2i", 0.0558, 0.2643, 0.464], ["O", "2i", 0.1305, 0.879, 0.8251], ["O", "2i", 0.2992, 0.1114, 0.0967], ["O", "2i", 0.3109, 0.569, 0.5688], ["O", "2i", 0.3217, 0.2997, 0.8318], ["H", "2i", 0.024, 0.8004, 0.4813], ["H", "2i", 0.0589, 0.5369, 0.8146], ["H", "2i", 0.0475, 0.8244, 0.7221], ["H", "2i", 0.1105, 0.8567, 0.2318], ["H", "2i", 0.1256, 0.7407, 0.07], ["H", "2i", 0.1796, 0.4799, 0.2459], ["H", "2i", 0.2031, 0.2522, 0.4885], ["H", "2i", 0.1838, 0.2625, 0.8556], ["H", "2i", 0.2537, 0.9356, 0.8025], ["H", "2i", 0.3378, 0.2242, 0.1392], ["H", "2i", 0.387, 0.0591, 0.1598], ["H", "2i", 0.3994, 0.5545, 0.6599], ["H", "2i", 0.3876, 0.206, 0.8001], ["H", "2i", 0.3954, 0.6455, 0.5296], ["F", "2i", 0.1876, 0.9175, 0.4171], ["F", "2i", 0.2373, 0.6041, 0.9792], ["F", "2i", 0.3989, 0.4194, 0.1849], ["F", "2i", 0.4429, 0.2242, 0.5089], ["F", "2i", 0.4569, 0.033, 0.7354]], "relaxed_in": "r²SCAN+rVV10", "starting_structure": "a measured one from the Crystallography Open Database"}, "values": {"filled_shells": {"Zn 3d": {"electrons_per_atom": 10.0, "centre_eV": -2.87, "lower_mark_eV": -4.7, "upper_mark_eV": -0.6}, "In 5s": {"electrons_per_atom": 0.4, "centre_eV": -5.29, "lower_mark_eV": -6.3, "upper_mark_eV": -4.1}, "In 5p": {"electrons_per_atom": 0.6, "centre_eV": -3.58, "lower_mark_eV": -5.3, "upper_mark_eV": -2.3}, "O 2p": {"electrons_per_atom": 5.1, "centre_eV": -3.49, "lower_mark_eV": -7.0, "upper_mark_eV": -0.6}, "H 1s": {"electrons_per_atom": 0.3, "centre_eV": -6.52, "lower_mark_eV": -7.2, "upper_mark_eV": -4.0}, "F 2p": {"electrons_per_atom": 5.6, "centre_eV": -2.47, "lower_mark_eV": -4.5, "upper_mark_eV": -1.7}}, "shares_within_0.3_eV_of_the_valence_band_top_percent": {"O 2p": 65, "Zn 3d": 28, "F 2p": 3, "H 1s": 1, "the rest": 3}, "shares_within_0.3_eV_of_the_conduction_band_bottom_percent": {"In 5s": 34, "H 1s": 30, "F 2p": 6, "O 2p": 2, "In 5p": 1, "the rest": 27}, "shares_of_the_highest_filled_state_percent": {"O 2p": 68, "Zn 3d": 27, "F 2p": 2, "the rest": 2}, "shares_of_the_lowest_empty_state_percent": {"H 1s": 32, "In 5s": 32, "F 2p": 5, "O 2p": 1, "the rest": 29}}, "ground_state": {"method": "r²SCAN+rVV10", "program": "our DFT code", "energy_above_hull_meV_per_atom": 0, "magnetic_order": "none"}, "run_times": {"this_property": ["Our DFT code, r²SCAN+rVV10 single point with density of states (56 atoms, 36 k-points, 441-point k-mesh for the density of states): 2.0 min on 16 vCPUs (Intel Xeon)."]}}